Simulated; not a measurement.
{"formula": "Mg14CrVO16", "space_group": "Pmmm", "property": "orbital make-up of the electronic states", "method": {"name": "r²SCAN+U (U = 1 eV on Cr and 1 eV on V), with Löwdin's projections of the states", "program": "our DFT code", "known_error": "In our tests on eleven compounds of Cr to Ni, VASP's U, which acts on other orbitals than our DFT code's, gave the d states 1 to 9 points more of the valence edge, in one made the lowest empty state another band's, and moved the d states' centre up by up to 0.4 eV and the anion's p down by up to 0.6 in the five where those were compared, while another choice of orbitals often changes a share by 10 to 60% of itself."}, "notes": ["Our DFT code projects the states on free atoms' orbitals, made orthogonal by Löwdin's method, and our own script averages over energy, so counts and shares are approximate.", "A shell's centre is the mean energy of the middle 80% of its filled states, over all its element's atoms, and its marks are the means around their 10% and 90% points. Its count includes its share of the bonds, so a formally empty shell has one too.", "What a shell has below the lowest energy that is counted, as in the 2s bands of N, O and F, is left out, so its count can be short.", "Energies are from the valence-band top, and states are counted down to −12 eV. A shell may have gaps between its marks, so its centre is a mean and needn't be a level. Weight in a distant band can pull a mark far out, and the centre too.", "The U lowers the filled states of the shell that it acts on and raises the empty ones, so these figures depend on its size.", "The shares of the highest filled and the lowest empty state are means over any states that are degenerate with them. Those within 0.3 eV can differ, since a flatter band nearby can outweigh that state.", "The rest of the states lies in shells that aren't named, such as most elements' outer s, or in no orbital, as between the atoms. Most metals' empty p shells aren't projected on, so their neighbours' counts and shares take in part of that weight.", "The remaining notes are on the crystal's structure and ground state.", "In our tests on oxides, the gap in r²SCAN with a U missed measured ones by 0.5 eV on average, and was about as often too wide as too narrow.", "r²SCAN+U can choose the wrong magnetic order, or give one to a crystal that really has none."], "caution": "The crystal's structure or ground state is in some doubt; see the notes after the results.", "values": {"filled_shells": {"Cr 3d": {"electrons_per_atom": 4.5, "centre_eV": -2.98, "lower_mark_eV": -7.2, "upper_mark_eV": -0.3}, "V 3d": {"electrons_per_atom": 3.6, "centre_eV": -1.95, "lower_mark_eV": -7.0, "upper_mark_eV": -0.8}, "O 2p": {"electrons_per_atom": 5.5, "centre_eV": -6.08, "lower_mark_eV": -8.0, "upper_mark_eV": -4.8}}, "shares_within_0.3_eV_of_the_valence_band_top_percent": {"Cr 3d": 72, "O 2p": 19, "V 3d": 2, "the rest": 7}, "shares_within_0.3_eV_of_the_conduction_band_bottom_percent": {"Cr 3d": 76, "O 2p": 14, "the rest": 10}, "shares_of_the_highest_filled_state_percent": {"Cr 3d": 70, "O 2p": 24, "the rest": 5}, "shares_of_the_lowest_empty_state_percent": {"Cr 3d": 78, "O 2p": 11, "V 3d": 1, "the rest": 10}}, "structure": {"cell": {"a": 4.22, "b": 8.384, "c": 8.556}, "sites": [["Mg", "1a", 0, 0, 0], ["Mg", "1c", 0, 0, 0.5], ["Mg", "2o", 0.5, 0.2502, 0], ["Mg", "2p", 0.5, 0.2493, 0.5], ["Mg", "2s", 0.5, 0, 0.2501], ["Mg", "2t", 0.5, 0.5, 0.252], ["Mg", "4u", 0, 0.2507, 0.2517], ["Cr", "1e", 0, 0.5, 0], ["V", "1g", 0, 0.5, 0.5], ["O", "1b", 0.5, 0, 0], ["O", "1d", 0.5, 0, 0.5], ["O", "1f", 0.5, 0.5, 0], ["O", "1h", 0.5, 0.5, 0.5], ["O", "2m", 0, 0.2508, 0], ["O", "2n", 0, 0.2432, 0.5], ["O", "2q", 0, 0, 0.248], ["O", "2r", 0, 0.5, 0.2574], ["O", "4v", 0.5, 0.2503, 0.2496]], "relaxed_in": "r²SCAN+U (U = 1 eV on Cr and 1 eV on V)", "starting_structure": "a calculated one from the Materials Project"}, "ground_state": {"method": "r²SCAN+U", "program": "our DFT code", "energy_above_hull_meV_per_atom": 46, "magnetic_order": "antiferromagnetic"}, "notes_on_the_results": {"notes": ["The remaining notes are on the crystal's structure and ground state.", "The lowest calculated mixture of competing phases rests on the fitted energy of Cr, with which that metal's compounds are usually off by 0.1 eV for each of its atoms, and seldom by over 0.3. Alloys and other metal-rich compounds of Cr are left out in r²SCAN+U, and one of them might lower the mixture.", "The electrons with a U may settle in several states, and this is the lowest that a search found in this cell."]}, "run_times": {"this_property": ["Our DFT code, r²SCAN+U single point with density of states (64 atoms, 48 k-points, 448-point k-mesh for the density of states, spin-polarised): 3.8 min on 16 vCPUs (AMD EPYC)."]}}